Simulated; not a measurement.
{"formula": "MgTi2NiIr2Al2", "space_group": "P-4m2", "property": "Bader charges", "method": {"name": "r²SCAN, with Bader's analysis of the density", "program": "our DFT code", "known_error": "In our tests on over 100 crystals, our DFT code's and VASP's mean charges of an element differed by 0.01 e in the median, and by about 0.3 e at most, in perchlorates, where our DFT code's match a calculation with all the electrons."}, "notes": ["Sites are numbered by element in the order of the structure's list, and are given only where an element's atoms differ by 0.05 e or more.", "A Bader charge is not an oxidation state: in a salt it's usually smaller, and in an alloy it also counts how the atoms share the space.", "Our own script averages the atoms' charges, and gives any maximum of the density on a bond between two like atoms of a non-metal or metalloid to those atoms.", "The values leave out spin–orbit coupling.", "The remaining notes are on the crystal's structure and ground state.", "r²SCAN can choose the wrong magnetic order, or give one to a crystal that really has none."], "caution": "The crystal's structure or ground state is in some doubt; see the notes after the results.", "structure": {"cell": {"a": 4.312, "c": 6.152}, "sites": [["Mg", "1a", 0, 0, 0], ["Ti", "2g", 0, 0.5, 0.2584], ["Ni", "1c", 0.5, 0.5, 0.5], ["Ir", "1b", 0.5, 0.5, 0], ["Ir", "1d", 0, 0, 0.5], ["Al", "2g", 0, 0.5, 0.7393]], "relaxed_in": "r²SCAN", "starting_structure": "a calculated one from the Open Quantum Materials Database"}, "values": {"mean_charges_e": {"Mg": 1.56, "Ti": 1.39, "Ni": -0.55, "Ir": -3.59, "Al": 1.7}, "charges_of_unlike_sites_e": {"Ir1": -3.73, "Ir2": -3.44}, "mean_basin_volumes_Å3": {"Mg": 5.1, "Ti": 9.8, "Ni": 14.2, "Ir": 30.7, "Al": 7.1}}, "ground_state": {"method": "r²SCAN", "program": "our DFT code", "energy_above_hull_meV_per_atom": 24, "magnetic_order": "antiferromagnetic"}, "notes_on_the_results": {"notes": ["The remaining notes are on the crystal's structure and ground state.", "Calculated moments can open a gap as narrow as this crystal's in one that is really a metal, as r²SCAN's do in TaSe₂, though a real gap may also be wider."]}, "run_times": {"this_property": ["Our DFT code, r²SCAN single point with Bader charges (16 atoms, 180 k-points, spin-polarised): 40 s on 16 vCPUs (AMD EPYC)."]}}